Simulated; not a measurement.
{"material": "amorphous Si₀.₈Sr₀.₂O₁.₃₁N₀.₃₃ on GaN", "family": "amorphous insulators on GaN and silicon carbide", "design": {"channel": "GaN", "host": "Si", "guest": "Sr", "share": 0.2, "nitrogen": 0.2}, "what": "one periodic stack of amorphous Si₀.₈Sr₀.₂O₁.₃₁N₀.₃₃ and GaN(0001), with two interfaces", "formula": "Ga120Sr9H18N136O66Si36", "method": "Quenched from the melt with the learned potential PET-MAD, and partly relaxed in r²SCAN with the channel's inner planes held. The barriers use this stack's line-up, HSE06 edges for the channel, and dielectric-dependent PBE0 edges for the vibrating glass. The channel is two mirrored halves, whose backs are capped with hydrogen and face each other across a gap.", "check_against_measurements": {"summary": "Barriers for holes were compared with 18 photoemission values from three groups, mostly of simple oxides on GaN. A change of insulator within one group's values was 0.63 eV off, against 1.03 eV for predicting no change, but among the metal oxides alone it was hardly better than predicting no change. Barriers for electrons failed the same check (1.6 eV off, no better than no change), and oxynitrides, the interface's own dipole and the other properties are unchecked.", "properties": {"barrier for holes": {"bar": "missed, with an error in a change of 0.63 eV, where 0.5 was allowed and predicting no change gives 1.03", "least_change_taken_as_resolved": "0.65 eV"}}, "failed": {"barrier for electrons": "an error in a change of 1.63 eV, against a bar of 0.50 and 1.60 for predicting no change"}}, "known_limit": "Against 12 measured cases on GaN and SiC, ten of this method's conduction edges were within about 0.8 eV, as often high as low. MgO's was about 3 eV too low, and that of an oxide of Al and Ti 1.5 eV too high. So a change in the barrier for electrons between insulators was no better than predicting none.", "caveats": ["By our own rule, a cell is partly crystallised if its cations' strongest Bragg peak is over half a perfect crystal's. Glassy ones have 0.15 to 0.4 of it, and some lie between.", "The hybrid's gaps of these glasses can miss those of real films by about 2 eV either way. Silica's is 9.9 eV against a measured 8.9 (Afanas'ev and Stesmans, 2000), and MgO's barriers on GaN are 2.3 eV for holes and 0.1 for electrons, against a measured 1.2 and 2.8 (Supardan and colleagues, 2019)."], "against_photoemission": "This very pair wasn't compared. In the check's SiO₂ on GaN, the barrier for holes is within 0.1 eV of the median of 2 series of measurements (whose values span 1.2 eV). Nitrogen moves the valence edge, and this design may miss by another amount.", "quench_ps": 13.8, "partly_crystallised": false, "strongest_bragg_peak_of_the_cations": 0.191, "barriers_ev": {"electrons": 1.97, "holes": 1.85}, "r2scan_gap_at_one_k_point_ev": 1.797, "largest_force_left_ev_angstrom": 0.054, "structure_from_learned_potential": {"lattice_angstrom": [[9.567, 5.524, 0.0], [-9.567, 5.524, 0.0], [0.0, 0.0, 47.297]], "sites_fractional": [["Ga", 0.0102, 0.5241, 0.5969], ["Ga", 0.1698, 0.8435, 0.5958], ["Ga", 0.9975, 0.0016, 0.5913], ["Ga", 0.164, 0.334, 0.592], ["Ga", 0.335, 0.665, 0.591], ["Ga", 0.3356, 0.1691, 0.5889], ["Ga", 0.4953, 0.4968, 0.5936], ["Ga", 0.6669, 0.8322, 0.5918], ["Ga", 0.4951, 0.9834, 0.5935], ["Ga", 0.6759, 0.3518, 0.5953], ["Ga", 0.8168, 0.6454, 0.5926], ["Ga", 0.8247, 0.1702, 0.5933], ["N", 0.1732, 0.6786, 0.58], ["N", 0.3363, 0.0015, 0.5796], ["N", 0.1655, 0.1666, 0.5786], ["N", 0.3303, 0.4954, 0.5785], ["N", 0.5018, 0.8268, 0.5769], ["N", 0.5028, 0.3358, 0.5796], ["N", 0.6601, 0.6606, 0.5789], ["N", 0.8312, 0.0061, 0.5792], ["N", 0.6576, 0.169, 0.5812], ["N", 0.8452, 0.4997, 0.5769], ["N", 0.993, 0.8276, 0.5818], ["N", 0.9984, 0.3415, 0.5832], ["Ga", 0.1662, 0.6676, 0.5389], ["Ga", 0.3338, 0.9988, 0.5382], ["Ga", 0.1661, 0.1668, 0.5374], ["Ga", 0.3338, 0.4997, 0.5378], ["Ga", 0.5003, 0.8326, 0.537], ["Ga", 0.5022, 0.3349, 0.5382], ["Ga", 0.6657, 0.6655, 0.5381], ["Ga", 0.8324, 0.0009, 0.5381], ["Ga", 0.6647, 0.1675, 0.5394], ["Ga", 0.8352, 0.4996, 0.5374], ["Ga", 0.9992, 0.8313, 0.5393], ["Ga", 0.999, 0.3356, 0.5396], ["N", 0.0, 0.5, 0.5248], ["N", 0.1667, 0.8333, 0.5248], ["N", 0.0, 0.0, 0.5248], ["N", 0.1667, 0.3333, 0.5248], ["N", 0.3333, 0.6667, 0.5248], ["N", 0.3333, 0.1667, 0.5248], ["N", 0.5, 0.5, 0.5248], ["N", 0.6667, 0.8333, 0.5248], ["N", 0.5, 0.0, 0.5248], ["N", 0.6667, 0.3333, 0.5248], ["N", 0.8333, 0.6667, 0.5248], ["N", 0.8333, 0.1667, 0.5248], ["Ga", 0.0, 0.5, 0.4834], ["Ga", 0.1667, 0.8333, 0.4834], ["Ga", 0.0, 0.0, 0.4834], ["Ga", 0.1667, 0.3333, 0.4834], ["Ga", 0.3333, 0.6667, 0.4834], ["Ga", 0.3333, 0.1667, 0.4834], ["Ga", 0.5, 0.5, 0.4834], ["Ga", 0.6667, 0.8333, 0.4834], ["Ga", 0.5, 0.0, 0.4834], ["Ga", 0.6667, 0.3333, 0.4834], ["Ga", 0.8333, 0.6667, 0.4834], ["Ga", 0.8333, 0.1667, 0.4834], ["N", 0.1667, 0.6667, 0.4699], ["N", 0.3333, 1.0, 0.4699], ["N", 0.1667, 0.1667, 0.4699], ["N", 0.3333, 0.5, 0.4699], ["N", 0.5, 0.8333, 0.4699], ["N", 0.5, 0.3333, 0.4699], ["N", 0.6667, 0.6667, 0.4699], ["N", 0.8333, 1.0, 0.4699], ["N", 0.6667, 0.1667, 0.4699], ["N", 0.8333, 0.5, 0.4699], ["N", 0.0, 0.8333, 0.4699], ["N", 1.0, 0.3333, 0.4699], ["Ga", 0.1667, 0.6667, 0.4285], ["Ga", 0.3333, 1.0, 0.4285], ["Ga", 0.1667, 0.1667, 0.4285], ["Ga", 0.3333, 0.5, 0.4285], ["Ga", 0.5, 0.8333, 0.4285], ["Ga", 0.5, 0.3333, 0.4285], ["Ga", 0.6667, 0.6667, 0.4285], ["Ga", 0.8333, 1.0, 0.4285], ["Ga", 0.6667, 0.1667, 0.4285], ["Ga", 0.8333, 0.5, 0.4285], ["Ga", 0.0, 0.8333, 0.4285], ["Ga", 1.0, 0.3333, 0.4285], ["N", 0.0, 0.5, 0.415], ["N", 0.1667, 0.8333, 0.415], ["N", 0.0, 0.0, 0.415], ["N", 0.1667, 0.3333, 0.415], ["N", 0.3333, 0.6667, 0.415], ["N", 0.3333, 0.1667, 0.415], ["N", 0.5, 0.5, 0.415], ["N", 0.6667, 0.8333, 0.415], ["N", 0.5, 0.0, 0.415], ["N", 0.6667, 0.3333, 0.415], ["N", 0.8333, 0.6667, 0.415], ["N", 0.8333, 0.1667, 0.415], ["Ga", 0.0, 0.5, 0.3736], ["Ga", 0.1667, 0.8333, 0.3736], ["Ga", 0.0, 0.0, 0.3736], ["Ga", 0.1667, 0.3333, 0.3736], ["Ga", 0.3333, 0.6667, 0.3736], ["Ga", 0.3333, 0.1667, 0.3736], ["Ga", 0.5, 0.5, 0.3736], ["Ga", 0.6667, 0.8333, 0.3736], ["Ga", 0.5, 0.0, 0.3736], ["Ga", 0.6667, 0.3333, 0.3736], ["Ga", 0.8333, 0.6667, 0.3736], ["Ga", 0.8333, 0.1667, 0.3736], ["N", 0.1667, 0.6667, 0.36], ["N", 0.3333, 1.0, 0.36], ["N", 0.1667, 0.1667, 0.36], ["N", 0.3333, 0.5, 0.36], ["N", 0.5, 0.8333, 0.36], ["N", 0.5, 0.3333, 0.36], ["N", 0.6667, 0.6667, 0.36], ["N", 0.8333, 1.0, 0.36], ["N", 0.6667, 0.1667, 0.36], ["N", 0.8333, 0.5, 0.36], ["N", 0.0, 0.8333, 0.36], ["N", 1.0, 0.3333, 0.36], ["H", 0.3333, 1.0, 0.3385], ["H", 0.1667, 0.1667, 0.3385], ["H", 0.3333, 0.5, 0.3385], ["H", 0.5, 0.8333, 0.3385], ["H", 0.6667, 0.6667, 0.3385], ["H", 0.6667, 0.1667, 0.3385], ["H", 0.8333, 0.5, 0.3385], ["H", 0.0, 0.8333, 0.3385], ["H", 1.0, 0.3333, 0.3385], ["Ga", 0.0083, 0.5109, 0.9986], ["Ga", 0.1727, 0.8492, 0.9977], ["Ga", 0.0003, 0.0075, 0.0011], ["Ga", 0.1711, 0.3378, 0.0066], ["Ga", 0.3549, 0.6988, 0.9931], ["Ga", 0.3375, 0.1741, 0.0016], ["Ga", 0.5039, 0.5079, 0.9954], ["Ga", 0.6711, 0.8407, 0.0026], ["Ga", 0.493, 0.9932, 0.9997], ["Ga", 0.6674, 0.3366, 0.9997], ["Ga", 0.8367, 0.674, 0.9988], ["Ga", 0.8303, 0.1676, 0.0044], ["N", 0.1761, 0.6791, 0.0104], ["N", 0.3344, 0.0075, 0.0145], ["N", 0.1695, 0.171, 0.0157], ["N", 0.3367, 0.5056, 0.0119], ["N", 0.5068, 0.8378, 0.0161], ["N", 0.504, 0.341, 0.013], ["N", 0.668, 0.6689, 0.0128], ["N", 0.8373, 0.0063, 0.0155], ["N", 0.6616, 0.1656, 0.0136], ["N", 0.8377, 0.5046, 0.0121], ["N", 0.0002, 0.8389, 0.0134], ["N", 0.0016, 0.3392, 0.0131], ["Ga", 0.1705, 0.6699, 0.0529], ["Ga", 0.3331, 0.0002, 0.0549], ["Ga", 0.1672, 0.166, 0.0563], ["Ga", 0.3373, 0.504, 0.0538], ["Ga", 0.4997, 0.8329, 0.0556], ["Ga", 0.5005, 0.3351, 0.0542], ["Ga", 0.6663, 0.6658, 0.0541], ["Ga", 0.8337, 0.9996, 0.0561], ["Ga", 0.6637, 0.1654, 0.055], ["Ga", 0.834, 0.501, 0.054], ["Ga", 0.0002, 0.8333, 0.0544], ["Ga", 0.0001, 0.3351, 0.0556], ["N", 0.0, 0.5, 0.0684], ["N", 0.1667, 0.8333, 0.0684], ["N", 0.0, 0.0, 0.0684], ["N", 0.1667, 0.3333, 0.0684], ["N", 0.3333, 0.6667, 0.0684], ["N", 0.3333, 0.1667, 0.0684], ["N", 0.5, 0.5, 0.0684], ["N", 0.6667, 0.8333, 0.0684], ["N", 0.5, 0.0, 0.0684], ["N", 0.6667, 0.3333, 0.0684], ["N", 0.8333, 0.6667, 0.0684], ["N", 0.8333, 0.1667, 0.0684], ["Ga", 0.0, 0.5, 0.1098], ["Ga", 0.1667, 0.8333, 0.1098], ["Ga", 0.0, 0.0, 0.1098], ["Ga", 0.1667, 0.3333, 0.1098], ["Ga", 0.3333, 0.6667, 0.1098], ["Ga", 0.3333, 0.1667, 0.1098], ["Ga", 0.5, 0.5, 0.1098], ["Ga", 0.6667, 0.8333, 0.1098], ["Ga", 0.5, 0.0, 0.1098], ["Ga", 0.6667, 0.3333, 0.1098], ["Ga", 0.8333, 0.6667, 0.1098], ["Ga", 0.8333, 0.1667, 0.1098], ["N", 0.1667, 0.6667, 0.1234], ["N", 0.3333, 1.0, 0.1234], ["N", 0.1667, 0.1667, 0.1234], ["N", 0.3333, 0.5, 0.1234], ["N", 0.5, 0.8333, 0.1234], ["N", 0.5, 0.3333, 0.1234], ["N", 0.6667, 0.6667, 0.1234], ["N", 0.8333, 1.0, 0.1234], ["N", 0.6667, 0.1667, 0.1234], ["N", 0.8333, 0.5, 0.1234], ["N", 0.0, 0.8333, 0.1234], ["N", 1.0, 0.3333, 0.1234], ["Ga", 0.1667, 0.6667, 0.1647], ["Ga", 0.3333, 1.0, 0.1647], ["Ga", 0.1667, 0.1667, 0.1647], ["Ga", 0.3333, 0.5, 0.1647], ["Ga", 0.5, 0.8333, 0.1647], ["Ga", 0.5, 0.3333, 0.1647], ["Ga", 0.6667, 0.6667, 0.1647], ["Ga", 0.8333, 1.0, 0.1647], ["Ga", 0.6667, 0.1667, 0.1647], ["Ga", 0.8333, 0.5, 0.1647], ["Ga", 0.0, 0.8333, 0.1647], ["Ga", 1.0, 0.3333, 0.1647], ["N", 0.0, 0.5, 0.1783], ["N", 0.1667, 0.8333, 0.1783], ["N", 0.0, 0.0, 0.1783], ["N", 0.1667, 0.3333, 0.1783], ["N", 0.3333, 0.6667, 0.1783], ["N", 0.3333, 0.1667, 0.1783], ["N", 0.5, 0.5, 0.1783], ["N", 0.6667, 0.8333, 0.1783], ["N", 0.5, 0.0, 0.1783], ["N", 0.6667, 0.3333, 0.1783], ["N", 0.8333, 0.6667, 0.1783], ["N", 0.8333, 0.1667, 0.1783], ["Ga", 0.0, 0.5, 0.2196], ["Ga", 0.1667, 0.8333, 0.2196], ["Ga", 0.0, 0.0, 0.2196], ["Ga", 0.1667, 0.3333, 0.2196], ["Ga", 0.3333, 0.6667, 0.2196], ["Ga", 0.3333, 0.1667, 0.2196], ["Ga", 0.5, 0.5, 0.2196], ["Ga", 0.6667, 0.8333, 0.2196], ["Ga", 0.5, 0.0, 0.2196], ["Ga", 0.6667, 0.3333, 0.2196], ["Ga", 0.8333, 0.6667, 0.2196], ["Ga", 0.8333, 0.1667, 0.2196], ["N", 0.1667, 0.6667, 0.2332], ["N", 0.3333, 1.0, 0.2332], ["N", 0.1667, 0.1667, 0.2332], ["N", 0.3333, 0.5, 0.2332], ["N", 0.5, 0.8333, 0.2332], ["N", 0.5, 0.3333, 0.2332], ["N", 0.6667, 0.6667, 0.2332], ["N", 0.8333, 1.0, 0.2332], ["N", 0.6667, 0.1667, 0.2332], ["N", 0.8333, 0.5, 0.2332], ["N", 0.0, 0.8333, 0.2332], ["N", 1.0, 0.3333, 0.2332], ["H", 0.3333, 1.0, 0.2547], ["H", 0.1667, 0.1667, 0.2547], ["H", 0.3333, 0.5, 0.2547], ["H", 0.5, 0.8333, 0.2547], ["H", 0.6667, 0.6667, 0.2547], ["H", 0.6667, 0.1667, 0.2547], ["H", 0.8333, 0.5, 0.2547], ["H", 0.0, 0.8333, 0.2547], ["H", 1.0, 0.3333, 0.2547], ["Si", 0.859, 0.5799, 0.6471], ["O", 0.7793, 0.421, 0.7335], ["Sr", 0.1137, 0.7819, 0.9172], ["O", 0.5805, 0.3865, 0.8198], ["Sr", 0.5938, 0.59, 0.6716], ["O", 0.3234, 0.6399, 0.6288], ["O", 0.9782, 0.6529, 0.8204], ["O", 0.3579, 0.9397, 0.9111], ["O", 0.1004, 0.5388, 0.9058], ["O", 0.4686, 0.2977, 0.8711], ["O", 0.8589, 0.3297, 0.9215], ["O", 0.1699, 0.3126, 0.6316], ["Si", 0.0078, 0.7967, 0.8343], ["O", 0.0745, 0.3216, 0.9395], ["O", 0.7657, 0.1257, 0.8186], ["Si", 0.9627, 0.1548, 0.9456], ["Si", 0.835, 0.8998, 0.7073], ["Si", 0.7401, 0.2221, 0.9437], ["O", 0.077, 0.7772, 0.6857], ["Si", 0.5637, 0.7535, 0.9453], ["N", 0.2229, 0.9046, 0.6352], ["O", 0.3322, 0.4911, 0.8447], ["O", 0.7945, 0.912, 0.8746], ["O", 0.6802, 0.2662, 0.7885], ["O", 0.7681, 0.1296, 0.8732], ["Si", 0.6957, 0.5912, 0.9411], ["O", 0.7807, 0.1623, 0.6325], ["Si", 0.816, 0.2615, 0.7989], ["O", 0.7785, 0.0333, 0.7645], ["O", 0.3126, 0.1706, 0.9628], ["O", 0.9955, 0.9993, 0.7178], ["N", 0.8792, 0.1812, 0.7153], ["Si", 0.3711, 0.1809, 0.7645], ["Si", 0.8551, 0.8756, 0.6443], ["O", 0.0299, 0.5258, 0.9596], ["O", 0.6953, 0.8705, 0.7233], ["Si", 0.6353, 0.9376, 0.7468], ["N", 0.8232, 0.5378, 0.6829], ["O", 0.6788, 0.3006, 0.9616], ["N", 0.3426, 0.0199, 0.7746], ["Si", 0.8771, 0.5482, 0.7547], ["O", 0.5142, 0.3291, 0.7645], ["O", 0.8434, 0.944, 0.6744], ["O", 0.2865, 0.2884, 0.678], ["Si", 0.8756, 0.077, 0.8841], ["N", 0.2622, 0.1874, 0.7915], ["N", 0.2837, 0.1596, 0.7316], ["Si", 0.6354, 0.385, 0.7881], ["O", 0.0084, 0.5586, 0.7721], ["O", 0.6285, 0.678, 0.9252], ["N", 0.512, 0.913, 0.6308], ["Si", 0.8206, 0.7978, 0.86], ["O", 0.497, 0.7275, 0.6744], ["Si", 0.032, 0.5557, 0.806], ["O", 0.1381, 0.8984, 0.9618], ["O", 0.6865, 0.8692, 0.9643], ["Si", 0.9251, 0.6887, 0.7011], ["O", 0.9635, 0.6814, 0.7339], ["Si", 0.5913, 0.3219, 0.8504], ["Sr", 0.235, 0.2072, 0.8508], ["Si", 0.1076, 0.0745, 0.743], ["O", 0.024, 0.1793, 0.8711], ["O", 0.8751, 0.0742, 0.9179], ["O", 0.4909, 0.8371, 0.7612], ["O", 0.5088, 0.8193, 0.9203], ["Si", 0.9107, 0.1763, 0.7498], ["O", 0.5697, 0.474, 0.9599], ["Si", 0.1618, 0.0488, 0.9495], ["O", 0.7475, 0.5404, 0.9125], ["O", 0.1147, 0.3033, 0.8154], ["N", 0.7267, 0.5, 0.6243], ["O", 0.5216, 0.1389, 0.6425], ["Si", 0.4159, 0.7618, 0.6514], ["O", 0.6798, 0.6445, 0.8664], ["Si", 0.7009, 0.3949, 0.7024], ["O", 0.6572, 0.0325, 0.6776], ["Sr", 0.9785, 0.1986, 0.6655], ["O", 0.7116, 0.2654, 0.6898], ["O", 0.3396, 0.084, 0.6824], ["O", 0.6078, 0.0915, 0.929], ["Sr", 0.4435, 0.2018, 0.9192], ["O", 0.2974, 0.4521, 0.7848], ["O", 0.4447, 0.4513, 0.6324], ["Si", 0.6604, 0.0758, 0.8463], ["O", 0.7084, 0.8093, 0.6285], ["Si", 0.1969, 0.0034, 0.7924], ["O", 0.5905, 0.1756, 0.8461], ["O", 0.8341, 0.1692, 0.9633], ["Si", 0.3077, 0.3163, 0.6437], ["N", 0.0228, 0.6121, 0.6366], ["O", 0.5995, 0.0492, 0.7289], ["O", 0.7631, 0.5372, 0.7783], ["Si", 0.181, 0.2821, 0.7851], ["O", 0.8816, 0.7454, 0.6491], ["N", 0.1605, 0.9331, 0.8249], ["Si", 0.4621, 0.9318, 0.9333], ["O", 0.9125, 0.2905, 0.7717], ["O", 0.0762, 0.9525, 0.7666], ["Si", 0.1496, 0.7569, 0.6558], ["Si", 0.3728, 0.2337, 0.6997], ["O", 0.7485, 0.4388, 0.8632], ["O", 0.879, 0.8327, 0.8281], ["Si", 0.623, 0.0647, 0.6462], ["Si", 0.025, 0.4386, 0.9322], ["O", 0.9838, 0.012, 0.6303], ["Sr", 0.4832, 0.7, 0.8741], ["N", 0.936, 0.7395, 0.8711], ["N", 0.5368, 0.3628, 0.701], ["N", 0.19, 0.5951, 0.8169], ["Sr", 0.3336, 0.8965, 0.7234], ["O", 0.9112, 0.4001, 0.8183], ["O", 0.4367, 0.6372, 0.9646], ["N", 0.0286, 0.0709, 0.9629], ["O", 0.8351, 0.6805, 0.9594], ["N", 0.0732, 0.1978, 0.757], ["Si", 0.7185, 0.138, 0.7046], ["Si", 0.3501, 0.0627, 0.6481], ["Sr", 0.0008, 0.3873, 0.8654], ["O", 0.1777, 0.0546, 0.9158], ["O", 0.8148, 0.7451, 0.7047], ["O", 0.3178, 0.1782, 0.6312], ["N", 0.411, 0.8866, 0.9668], ["Si", 0.7789, 0.5802, 0.8795], ["Si", 0.246, 0.4791, 0.8165], ["O", 0.2879, 0.7664, 0.6712], ["Sr", 0.3868, 0.8568, 0.8046], ["O", 0.5479, 0.9135, 0.8451]]}, "structure_after_r2scan": {"lattice_angstrom": [[9.567, 5.524, 0.0], [-9.567, 5.524, 0.0], [0.0, 0.0, 47.297]], "sites_fractional": [["Ga", 0.0082, 0.5201, 0.5969], ["Ga", 0.168, 0.8399, 0.5959], ["Ga", 0.9953, 0.9977, 0.592], ["Ga", 0.1622, 0.3302, 0.5926], ["Ga", 0.3326, 0.6614, 0.5911], ["Ga", 0.3338, 0.1653, 0.5893], ["Ga", 0.4928, 0.4925, 0.594], ["Ga", 0.6649, 0.8284, 0.5924], ["Ga", 0.494, 0.9799, 0.5937], ["Ga", 0.6735, 0.3479, 0.5952], ["Ga", 0.8148, 0.6417, 0.5929], ["Ga", 0.8231, 0.1669, 0.5936], ["N", 0.1711, 0.6755, 0.58], ["N", 0.3352, 0.9985, 0.5798], ["N", 0.1637, 0.1628, 0.579], ["N", 0.3283, 0.4918, 0.5788], ["N", 0.5003, 0.8233, 0.5771], ["N", 0.5002, 0.3322, 0.5797], ["N", 0.658, 0.6568, 0.5792], ["N", 0.8296, 0.0026, 0.5796], ["N", 0.6559, 0.1654, 0.5813], ["N", 0.8432, 0.4965, 0.5769], ["N", 0.9912, 0.8244, 0.582], ["N", 0.9969, 0.3381, 0.5833], ["Ga", 0.1661, 0.6675, 0.5389], ["Ga", 0.3337, 0.9986, 0.5383], ["Ga", 0.1658, 0.1664, 0.5377], ["Ga", 0.3335, 0.4992, 0.538], ["Ga", 0.5003, 0.8322, 0.5372], ["Ga", 0.5017, 0.3345, 0.5383], ["Ga", 0.6653, 0.6652, 0.5382], ["Ga", 0.8323, 0.0005, 0.5383], ["Ga", 0.6646, 0.1672, 0.5394], ["Ga", 0.8352, 0.4994, 0.5374], ["Ga", 0.9988, 0.8309, 0.5395], ["Ga", 0.999, 0.3353, 0.5397], ["N", 0.0, 0.5, 0.5248], ["N", 0.1667, 0.8333, 0.5248], ["N", 0.0, 0.0, 0.5248], ["N", 0.1667, 0.3333, 0.5248], ["N", 0.3333, 0.6667, 0.5248], ["N", 0.3333, 0.1667, 0.5248], ["N", 0.5, 0.5, 0.5248], ["N", 0.6667, 0.8333, 0.5248], ["N", 0.5, 0.0, 0.5248], ["N", 0.6667, 0.3333, 0.5248], ["N", 0.8333, 0.6667, 0.5248], ["N", 0.8333, 0.1667, 0.5248], ["Ga", 0.0, 0.5, 0.4834], ["Ga", 0.1667, 0.8333, 0.4834], ["Ga", 0.0, 0.0, 0.4834], ["Ga", 0.1667, 0.3333, 0.4834], ["Ga", 0.3333, 0.6667, 0.4834], ["Ga", 0.3333, 0.1667, 0.4834], ["Ga", 0.5, 0.5, 0.4834], ["Ga", 0.6667, 0.8333, 0.4834], ["Ga", 0.5, 0.0, 0.4834], ["Ga", 0.6667, 0.3333, 0.4834], ["Ga", 0.8333, 0.6667, 0.4834], ["Ga", 0.8333, 0.1667, 0.4834], ["N", 0.1667, 0.6667, 0.4699], ["N", 0.3333, 1.0, 0.4699], ["N", 0.1667, 0.1667, 0.4699], ["N", 0.3333, 0.5, 0.4699], ["N", 0.5, 0.8333, 0.4699], ["N", 0.5, 0.3333, 0.4699], ["N", 0.6667, 0.6667, 0.4699], ["N", 0.8333, 1.0, 0.4699], ["N", 0.6667, 0.1667, 0.4699], ["N", 0.8333, 0.5, 0.4699], ["N", 0.0, 0.8333, 0.4699], ["N", 1.0, 0.3333, 0.4699], ["Ga", 0.1667, 0.6667, 0.4285], ["Ga", 0.3333, 1.0, 0.4285], ["Ga", 0.1667, 0.1667, 0.4285], ["Ga", 0.3333, 0.5, 0.4285], ["Ga", 0.5, 0.8333, 0.4285], ["Ga", 0.5, 0.3333, 0.4285], ["Ga", 0.6667, 0.6667, 0.4285], ["Ga", 0.8333, 1.0, 0.4285], ["Ga", 0.6667, 0.1667, 0.4285], ["Ga", 0.8333, 0.5, 0.4285], ["Ga", 0.0, 0.8333, 0.4285], ["Ga", 1.0, 0.3333, 0.4285], ["N", 0.0, 0.5, 0.415], ["N", 0.1667, 0.8333, 0.415], ["N", 0.0, 0.0, 0.415], ["N", 0.1667, 0.3333, 0.415], ["N", 0.3333, 0.6667, 0.415], ["N", 0.3333, 0.1667, 0.415], ["N", 0.5, 0.5, 0.415], ["N", 0.6667, 0.8333, 0.415], ["N", 0.5, 0.0, 0.415], ["N", 0.6667, 0.3333, 0.415], ["N", 0.8333, 0.6667, 0.415], ["N", 0.8333, 0.1667, 0.415], ["Ga", 0.0, 0.5, 0.3736], ["Ga", 0.1667, 0.8333, 0.3736], ["Ga", 0.0, 0.0, 0.3736], ["Ga", 0.1667, 0.3333, 0.3736], ["Ga", 0.3333, 0.6667, 0.3736], ["Ga", 0.3333, 0.1667, 0.3736], ["Ga", 0.5, 0.5, 0.3736], ["Ga", 0.6667, 0.8333, 0.3736], ["Ga", 0.5, 0.0, 0.3736], ["Ga", 0.6667, 0.3333, 0.3736], ["Ga", 0.8333, 0.6667, 0.3736], ["Ga", 0.8333, 0.1667, 0.3736], ["N", 0.1667, 0.6667, 0.36], ["N", 0.3333, 1.0, 0.36], ["N", 0.1667, 0.1667, 0.36], ["N", 0.3333, 0.5, 0.36], ["N", 0.5, 0.8333, 0.36], ["N", 0.5, 0.3333, 0.36], ["N", 0.6667, 0.6667, 0.36], ["N", 0.8333, 1.0, 0.36], ["N", 0.6667, 0.1667, 0.36], ["N", 0.8333, 0.5, 0.36], ["N", 0.0, 0.8333, 0.36], ["N", 1.0, 0.3333, 0.36], ["H", 0.3333, 1.0, 0.3385], ["H", 0.1667, 0.1667, 0.3385], ["H", 0.3333, 0.5, 0.3385], ["H", 0.5, 0.8333, 0.3385], ["H", 0.6667, 0.6667, 0.3385], ["H", 0.6667, 0.1667, 0.3385], ["H", 0.8333, 0.5, 0.3385], ["H", 0.0, 0.8333, 0.3385], ["H", 1.0, 0.3333, 0.3385], ["Ga", 0.0083, 0.509, 0.9988], ["Ga", 0.1724, 0.8476, 0.9976], ["Ga", 0.0007, 0.0064, 0.0011], ["Ga", 0.171, 0.3371, 0.0068], ["Ga", 0.3553, 0.6974, 0.9933], ["Ga", 0.3373, 0.1732, 0.0017], ["Ga", 0.5033, 0.5077, 0.9953], ["Ga", 0.6718, 0.8396, 0.0026], ["Ga", 0.492, 0.9908, 0.9998], ["Ga", 0.6668, 0.3352, 0.9997], ["Ga", 0.8365, 0.6722, 0.9989], ["Ga", 0.8306, 0.1669, 0.0046], ["N", 0.1758, 0.678, 0.0103], ["N", 0.3343, 0.0063, 0.0144], ["N", 0.1696, 0.1701, 0.0156], ["N", 0.3364, 0.505, 0.0122], ["N", 0.5077, 0.8368, 0.0162], ["N", 0.5039, 0.3401, 0.0129], ["N", 0.6685, 0.668, 0.0128], ["N", 0.8378, 0.0057, 0.0155], ["N", 0.6617, 0.1644, 0.0136], ["N", 0.8376, 0.503, 0.012], ["N", 0.0003, 0.8378, 0.0133], ["N", 0.0014, 0.338, 0.0134], ["Ga", 0.1703, 0.6698, 0.0529], ["Ga", 0.3331, 0.0001, 0.0549], ["Ga", 0.1673, 0.1659, 0.0563], ["Ga", 0.3371, 0.5039, 0.054], ["Ga", 0.4999, 0.8328, 0.0556], ["Ga", 0.5005, 0.335, 0.0542], ["Ga", 0.6664, 0.6657, 0.0541], ["Ga", 0.8336, 0.9994, 0.0561], ["Ga", 0.6635, 0.1653, 0.055], ["Ga", 0.8338, 0.5008, 0.054], ["Ga", 0.0001, 0.8332, 0.0544], ["Ga", 1.0, 0.335, 0.0558], ["N", 0.0, 0.5, 0.0684], ["N", 0.1667, 0.8333, 0.0684], ["N", 0.0, 0.0, 0.0684], ["N", 0.1667, 0.3333, 0.0684], ["N", 0.3333, 0.6667, 0.0684], ["N", 0.3333, 0.1667, 0.0684], ["N", 0.5, 0.5, 0.0684], ["N", 0.6667, 0.8333, 0.0684], ["N", 0.5, 0.0, 0.0684], ["N", 0.6667, 0.3333, 0.0684], ["N", 0.8333, 0.6667, 0.0684], ["N", 0.8333, 0.1667, 0.0684], ["Ga", 0.0, 0.5, 0.1098], ["Ga", 0.1667, 0.8333, 0.1098], ["Ga", 0.0, 0.0, 0.1098], ["Ga", 0.1667, 0.3333, 0.1098], ["Ga", 0.3333, 0.6667, 0.1098], ["Ga", 0.3333, 0.1667, 0.1098], ["Ga", 0.5, 0.5, 0.1098], ["Ga", 0.6667, 0.8333, 0.1098], ["Ga", 0.5, 0.0, 0.1098], ["Ga", 0.6667, 0.3333, 0.1098], ["Ga", 0.8333, 0.6667, 0.1098], ["Ga", 0.8333, 0.1667, 0.1098], ["N", 0.1667, 0.6667, 0.1234], ["N", 0.3333, 1.0, 0.1234], ["N", 0.1667, 0.1667, 0.1234], ["N", 0.3333, 0.5, 0.1234], ["N", 0.5, 0.8333, 0.1234], ["N", 0.5, 0.3333, 0.1234], ["N", 0.6667, 0.6667, 0.1234], ["N", 0.8333, 1.0, 0.1234], ["N", 0.6667, 0.1667, 0.1234], ["N", 0.8333, 0.5, 0.1234], ["N", 0.0, 0.8333, 0.1234], ["N", 1.0, 0.3333, 0.1234], ["Ga", 0.1667, 0.6667, 0.1647], ["Ga", 0.3333, 1.0, 0.1647], ["Ga", 0.1667, 0.1667, 0.1647], ["Ga", 0.3333, 0.5, 0.1647], ["Ga", 0.5, 0.8333, 0.1647], ["Ga", 0.5, 0.3333, 0.1647], ["Ga", 0.6667, 0.6667, 0.1647], ["Ga", 0.8333, 1.0, 0.1647], ["Ga", 0.6667, 0.1667, 0.1647], ["Ga", 0.8333, 0.5, 0.1647], ["Ga", 0.0, 0.8333, 0.1647], ["Ga", 1.0, 0.3333, 0.1647], ["N", 0.0, 0.5, 0.1783], ["N", 0.1667, 0.8333, 0.1783], ["N", 0.0, 0.0, 0.1783], ["N", 0.1667, 0.3333, 0.1783], ["N", 0.3333, 0.6667, 0.1783], ["N", 0.3333, 0.1667, 0.1783], ["N", 0.5, 0.5, 0.1783], ["N", 0.6667, 0.8333, 0.1783], ["N", 0.5, 0.0, 0.1783], ["N", 0.6667, 0.3333, 0.1783], ["N", 0.8333, 0.6667, 0.1783], ["N", 0.8333, 0.1667, 0.1783], ["Ga", 0.0, 0.5, 0.2196], ["Ga", 0.1667, 0.8333, 0.2196], ["Ga", 0.0, 0.0, 0.2196], ["Ga", 0.1667, 0.3333, 0.2196], ["Ga", 0.3333, 0.6667, 0.2196], ["Ga", 0.3333, 0.1667, 0.2196], ["Ga", 0.5, 0.5, 0.2196], ["Ga", 0.6667, 0.8333, 0.2196], ["Ga", 0.5, 0.0, 0.2196], ["Ga", 0.6667, 0.3333, 0.2196], ["Ga", 0.8333, 0.6667, 0.2196], ["Ga", 0.8333, 0.1667, 0.2196], ["N", 0.1667, 0.6667, 0.2332], ["N", 0.3333, 1.0, 0.2332], ["N", 0.1667, 0.1667, 0.2332], ["N", 0.3333, 0.5, 0.2332], ["N", 0.5, 0.8333, 0.2332], ["N", 0.5, 0.3333, 0.2332], ["N", 0.6667, 0.6667, 0.2332], ["N", 0.8333, 1.0, 0.2332], ["N", 0.6667, 0.1667, 0.2332], ["N", 0.8333, 0.5, 0.2332], ["N", 0.0, 0.8333, 0.2332], ["N", 1.0, 0.3333, 0.2332], ["H", 0.3333, 1.0, 0.2547], ["H", 0.1667, 0.1667, 0.2547], ["H", 0.3333, 0.5, 0.2547], ["H", 0.5, 0.8333, 0.2547], ["H", 0.6667, 0.6667, 0.2547], ["H", 0.6667, 0.1667, 0.2547], ["H", 0.8333, 0.5, 0.2547], ["H", 0.0, 0.8333, 0.2547], ["H", 1.0, 0.3333, 0.2547], ["Si", 0.8542, 0.5694, 0.6473], ["O", 0.7718, 0.4077, 0.7342], ["Sr", 0.1139, 0.7767, 0.9169], ["O", 0.5797, 0.3791, 0.8209], ["Sr", 0.5885, 0.5779, 0.6723], ["O", 0.317, 0.6344, 0.6288], ["O", 0.9716, 0.6387, 0.8204], ["O", 0.3569, 0.9349, 0.9113], ["O", 0.0952, 0.5322, 0.9055], ["O", 0.467, 0.2919, 0.8723], ["O", 0.8545, 0.3232, 0.9213], ["O", 0.1644, 0.3015, 0.6321], ["Si", 0.005, 0.7828, 0.8347], ["O", 0.0695, 0.312, 0.9376], ["O", 0.7532, 0.1097, 0.8192], ["Si", 0.9583, 0.1463, 0.9451], ["Si", 0.8291, 0.8826, 0.7084], ["Si", 0.738, 0.2162, 0.9438], ["O", 0.072, 0.7625, 0.6862], ["Si", 0.5649, 0.7499, 0.9454], ["N", 0.2182, 0.8958, 0.6356], ["O", 0.3253, 0.4773, 0.8459], ["O", 0.789, 0.8968, 0.8748], ["O", 0.6745, 0.2565, 0.7888], ["O", 0.7591, 0.114, 0.8738], ["Si", 0.6943, 0.5854, 0.9412], ["O", 0.7778, 0.1562, 0.6327], ["Si", 0.8066, 0.2465, 0.7997], ["O", 0.7668, 0.0113, 0.7654], ["O", 0.3112, 0.1661, 0.9629], ["O", 0.988, 0.9787, 0.7199], ["N", 0.8716, 0.1609, 0.7167], ["Si", 0.3665, 0.17, 0.7658], ["Si", 0.8519, 0.8655, 0.6451], ["O", 0.0287, 0.5152, 0.9598], ["O", 0.6868, 0.8495, 0.7239], ["Si", 0.6254, 0.9165, 0.7471], ["N", 0.8182, 0.5221, 0.6831], ["O", 0.6758, 0.2942, 0.9617], ["N", 0.3429, 0.0104, 0.7757], ["Si", 0.8707, 0.5343, 0.7552], ["O", 0.5069, 0.3202, 0.7659], ["O", 0.8421, 0.9311, 0.6756], ["O", 0.2807, 0.2775, 0.6787], ["Si", 0.8664, 0.0613, 0.8846], ["N", 0.2567, 0.1722, 0.7931], ["N", 0.2779, 0.1471, 0.7328], ["Si", 0.6307, 0.376, 0.7889], ["O", 0.9989, 0.5386, 0.7727], ["O", 0.6287, 0.6735, 0.9252], ["N", 0.5107, 0.9062, 0.6308], ["Si", 0.8174, 0.7847, 0.8599], ["O", 0.4926, 0.7168, 0.6739], ["Si", 0.024, 0.539, 0.8066], ["O", 0.1378, 0.8947, 0.9613], ["O", 0.6881, 0.8661, 0.9642], ["Si", 0.9203, 0.6727, 0.7015], ["O", 0.9606, 0.6659, 0.7343], ["Si", 0.5881, 0.3127, 0.8513], ["Sr", 0.2277, 0.187, 0.8535], ["Si", 0.1014, 0.0563, 0.7446], ["O", 0.0156, 0.1637, 0.8721], ["O", 0.8655, 0.0596, 0.9183], ["O", 0.4797, 0.8169, 0.7613], ["O", 0.5062, 0.8123, 0.9206], ["Si", 0.901, 0.1546, 0.7513], ["O", 0.5679, 0.4687, 0.96], ["Si", 0.1609, 0.0451, 0.9492], ["O", 0.7439, 0.5313, 0.9129], ["O", 0.1076, 0.286, 0.8174], ["N", 0.7224, 0.492, 0.6244], ["O", 0.5173, 0.1288, 0.6442], ["Si", 0.4125, 0.7545, 0.6514], ["O", 0.677, 0.6309, 0.8662], ["Si", 0.694, 0.3802, 0.7029], ["O", 0.6587, 0.0216, 0.6775], ["Sr", 0.9727, 0.1895, 0.6664], ["O", 0.7043, 0.2488, 0.6915], ["O", 0.3314, 0.072, 0.6831], ["O", 0.6063, 0.0849, 0.9292], ["Sr", 0.4478, 0.2015, 0.9206], ["O", 0.2869, 0.4334, 0.786], ["O", 0.4391, 0.4423, 0.6329], ["Si", 0.6502, 0.0621, 0.8471], ["O", 0.7064, 0.8016, 0.629], ["Si", 0.1963, 0.9899, 0.7938], ["O", 0.5832, 0.1642, 0.8471], ["O", 0.8337, 0.1657, 0.9633], ["Si", 0.3026, 0.3064, 0.6444], ["N", 0.0187, 0.6028, 0.6368], ["O", 0.5909, 0.0281, 0.7289], ["O", 0.7583, 0.5275, 0.7787], ["Si", 0.1718, 0.2634, 0.787], ["O", 0.8766, 0.7341, 0.6501], ["N", 0.1603, 0.9172, 0.8261], ["Si", 0.4603, 0.9257, 0.9334], ["O", 0.9033, 0.2697, 0.7729], ["O", 0.0746, 0.9353, 0.7682], ["Si", 0.1463, 0.7473, 0.656], ["Si", 0.3658, 0.2211, 0.7006], ["O", 0.7463, 0.4258, 0.8643], ["O", 0.879, 0.8231, 0.8282], ["Si", 0.6209, 0.0569, 0.6467], ["Si", 0.0211, 0.4308, 0.9318], ["O", 0.98, 0.0026, 0.6311], ["Sr", 0.4802, 0.6863, 0.8748], ["N", 0.933, 0.7271, 0.8711], ["N", 0.5305, 0.3495, 0.7014], ["N", 0.1812, 0.5775, 0.8177], ["Sr", 0.3259, 0.8834, 0.7248], ["O", 0.9029, 0.3844, 0.8193], ["O", 0.4403, 0.6339, 0.9652], ["N", 0.0277, 0.0666, 0.9627], ["O", 0.8338, 0.6747, 0.9595], ["N", 0.0626, 0.1752, 0.7593], ["Si", 0.7129, 0.1208, 0.7055], ["Si", 0.3455, 0.0531, 0.6489], ["Sr", 0.9948, 0.3723, 0.8659], ["O", 0.1786, 0.0536, 0.9155], ["O", 0.8093, 0.728, 0.7056], ["O", 0.3155, 0.1701, 0.6317], ["N", 0.4107, 0.8815, 0.9671], ["Si", 0.7772, 0.5689, 0.8799], ["Si", 0.2382, 0.4621, 0.8178], ["O", 0.2861, 0.7602, 0.6715], ["Sr", 0.3798, 0.8396, 0.8052], ["O", 0.5376, 0.8997, 0.8461]]}, "definitions": "The barrier for holes is the channel's valence edge less the insulator's, and that for electrons is the insulator's conduction edge less the channel's. By our own rule, the glass's valence edge passes over one filled level for every 20 anions, which in oxides usually puts it 0.2 to 0.7 eV under the highest, and with nitrogen can put it further. Its conduction edge passes over up to as many empty levels that are spread over fewer than ten atoms.", "run_times": ["r²SCAN and HSE06 on the channel's crystal (4 atoms): 11 s on 16 vCPUs (Intel Xeon).", "melt, quench and vibrations of the glass with PET-MAD, 6 runs (116 atoms): 1,119 to 1,646 s each on 4 vCPUs (AMD EPYC, Intel Xeon).", "r²SCAN relaxation of the glass in the DFT code, 6 runs (116 atoms): 174 to 798 s each on 16 vCPUs (Intel Xeon).", "levels of the glass in the DFT code, once with HSE06 and twice with dielectric-dependent PBE0, 6 runs (116 atoms): 270 to 473 s each on 16 vCPUs (AMD EPYC, Intel Xeon).", "melt and quench of the insulator on the channel with PET-MAD, 10 runs (295 atoms): 557 to 1,597 s each on 16 vCPUs (AMD EPYC, Intel Xeon).", "r²SCAN relaxation of the stack in the DFT code, 10 runs (385 atoms): 408 to 1,336 s each on 16 vCPUs (Intel Xeon)."]}